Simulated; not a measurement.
{"formula": "Sr2IrP", "space_group": "P2_1/m", "property": "optical response and colour of a metal", "method": {"name": "r²SCAN+rVV10", "program": "dft", "known_error": "In our tests on 21 metals, its reflectance near 633 nm missed the measured one by 4 percentage points in the median, but by 19 to 28 in copper, TiN and AuAl₂, and in an earlier test by 38 in VN."}, "notes": ["The spectrum is that of independent particles, without local fields or spin–orbit coupling. The free electrons' damping isn't calculated, but taken as 0.1 eV. The transitions between bands are smeared by 0.1 eV, and their lifetimes, which would smooth peaks and dips, are left out.", "A reflectance is a flat surface's at normal incidence, and the colour is that of its mirror reflection in daylight. They and ε are means over polarisations. The film is free-standing and has that mean ε, and the sunlight is AM1.5G. The sphere is far smaller than the wavelength, and a value for a range is a mean over photon energy. The dip is the lowest clear local minimum from 390 to 750 nm, and its place is only rough.", "The lowest plasmon is taken as the first energy at which ε₁ rises through zero with an ε₂ under 2, or under 5 if that zero is sharp. The strongest peak of energy loss can lie far higher. Over 8 eV ε₁ often grazes zero, so the plasmon can be many eV wide, and another zero could have counted. Its energy hasn't been tested against measurement."], "structure": {"cell": {"a": 5.525, "b": 4.403, "c": 8.64, "beta": 99.78}, "sites": [["Sr", "2e", 0.2149, 0.25, 0.4208], ["Sr", "2e", 0.7322, 0.25, 0.9291], ["Ir", "2e", 0.1996, 0.25, 0.7653], ["P", "2e", 0.6906, 0.25, 0.2695]], "relaxed_in": "r²SCAN+rVV10", "starting_structure": "a calculated one from the Alexandria database"}, "values": {"unscreened_plasma_energy_of_free_electrons_eV": 1.68, "least_unscreened_plasma_energy_over_polarisations_eV": 0.47, "polarisation_of_plasmon_and_onset": "in the direction in which the crystal conducts best", "lowest_plasmon_eV": 12.3, "interband_onset_eV": null, "reflectance_percent": {"450 nm": 36, "550 nm": 36, "633 nm": 40, "650 nm": 39}, "permittivity_at_633_nm": {"ε1": 6.2, "ε2": 9.7}, "dip_in_reflectance": {"wavelength_nm": 510, "reflectance_percent": 32}, "interband_ε2": {"0.5 eV": 22, "0.75 eV": 14, "1 eV": 12, "1.25 eV": 14, "1.5 eV": 11, "2 eV": 9.9, "3 eV": 10, "5 eV": 5.2}, "colour_CIELAB": {"L*": 67, "a*": 5, "b*": 1, "C*": 5}, "sunlight_absorbed_by_an_opaque_piece_percent": 60, "daylight_through_a_10_nm_film_percent": 44, "width_of_hyperbolic_range_eV": 0.0, "absorption_of_a_small_sphere_in_water_um2_per_um3": {"400 to 700 nm": 15, "700 to 1350 nm": 5.6}, "mean_interband_ε2_from_800_to_2500_nm": 14}, "ground_state": {"method": "r²SCAN+rVV10", "program": "dft", "energy_above_hull_meV_per_atom": 112, "magnetic_order": "none"}, "notes_on_the_results": {"notes": ["The free electrons' plasma energy is 1.68 eV (2.7 along b, 1.0 at 9° from a and 0.5 nearly perpendicular to the ab plane). The plasmon is given for light polarised in the direction in which the crystal conducts best. That polarisation's ε₁ first rises through zero at 1.13 eV, but with an ε₂ of 23 that is too damped to count as a plasmon. The lowest zero that is sharp, or has little loss, is the plasmon at 12.30 eV.", "Up to 8 eV, the mean ε₂ of the transitions between bands has a local peak of 10 at 3.0 eV. For light polarised in the direction in which the crystal conducts best, the ε₂ of the transitions between bands is already over 1 at 0.3 eV, the lowest energy that is looked at, so no onset is given. A clear window, in which it stays under 1 just above the plasmon, is looked for only where the plasmon lies under 5 eV.", "At 633 nm, by axis, ε is −1.8 + 12i along b, 8.3 + 7.5i nearly perpendicular to the bc plane and 12 + 9.3i at 4° from c. Depending on the polarisation, the reflectance runs from 31 to 49%, a contrast of 18 points.", "The absorption of a small sphere of it in water has no strong, clear peak between 0.5 and 5 eV, but rises to 62 μm² per μm³ by 5 eV. The sphere's plasmon needs ε₁ near −3.5 and a small ε₂.", "From 3.69 eV to 7.98 eV, ε₁ is negative for one polarisation and positive for another, and that is the widest of several such stretches. But to count as hyperbolic it has to be larger in size than ε₂ in both, and no such range is 0.05 eV wide. Within that stretch it comes nearest at 4.28 eV, where ε is −2.4 + 6.7i along b and 2.4 + 5.9i at 27° from a."]}, "run_times": {"this_property": ["r²SCAN+rVV10 single point with independent-particle optics (8 atoms, 280 k-points, 140-point k-mesh for the optics, 131 bands, k·p interpolation between the k-points): 65 s on 16 vCPUs (Intel Xeon)."]}}